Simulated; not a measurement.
{"formula": "Ag5Se2F2", "space_group": "C2/m", "property": "orbital make-up of the electronic states", "method": {"name": "r²SCAN, with Löwdin's projections of the states", "program": "our DFT code", "known_error": "In our tests on 61 crystals, our DFT code and VASP agreed within 0.05 eV on a centre and 1 point on a share nine times in ten, but another choice of orbitals often changes a share by 10 to 60% of itself, and typically moves a centre by 0.1 eV, or by 0.3 for an early metal's d and 0.7 for a metal's p."}, "notes": ["Our DFT code projects the states on free atoms' orbitals, made orthogonal by Löwdin's method, and our own script averages over energy, so counts and shares are approximate.", "A shell's centre is the mean energy of the middle 80% of its filled states, over all its element's atoms, and its marks are the means around their 10% and 90% points. Its count includes its share of the bonds, so a formally empty shell has one too.", "What a shell has below the lowest energy that is counted, as in the 2s bands of N, O and F, is left out, so its count can be short.", "Energies are from the Fermi level, and states are counted down to −12 eV. A shell may have gaps between its marks, so its centre is a mean and needn't be a level. Weight in a distant band can pull a mark far out, and the centre too.", "Densities of states are of both spins, and are converged to about 5%, except beside narrow peaks and in dips. Those at the Fermi level are averaged over about 0.1 eV, so beside a steep edge they take in its tail.", "The rest of the states lies in shells that aren't named, such as most elements' outer s, or in no orbital, as between the atoms. Most metals' empty p shells aren't projected on, so their neighbours' counts and shares take in part of that weight.", "These states are calculated without spin–orbit coupling, which would split Se 4p."], "values": {"filled_shells": {"Ag 4d": {"electrons_per_atom": 9.8, "centre_eV": -3.57, "lower_mark_eV": -5.1, "upper_mark_eV": -2.2}, "Se 4p": {"electrons_per_atom": 4.7, "centre_eV": -3.21, "lower_mark_eV": -5.7, "upper_mark_eV": -0.8}, "F 2p": {"electrons_per_atom": 5.7, "centre_eV": -4.33, "lower_mark_eV": -5.8, "upper_mark_eV": -2.1}}, "states_at_the_fermi_level_per_eV_per_atom": 0.14, "mean_states_per_eV_per_atom_in_ranges_from_the_fermi_level": {"−1.5 to 0 eV": 0.42, "−0.3 to 0 eV": 0.21, "0 to 0.3 eV": 0.15, "0 to 1.5 eV": 0.079}, "shares_at_the_fermi_level_percent": {"Se 4p": 57, "Ag 4d": 32, "F 2p": 4, "the rest": 7}, "states_at_the_fermi_level_per_eV_per_atom_of_its_element": {"Ag 4d": 0.081, "Se 4p": 0.36, "F 2p": 0.027}}, "structure": {"cell": {"a": 9.51, "b": 5.331, "c": 7.561, "beta": 116.2}, "sites": [["Ag", "2a", 0, 0, 0], ["Ag", "4i", 0.117, 0, 0.421], ["Ag", "4i", 0.3498, 0, 0.2244], ["Se", "4i", 0.1722, 0, 0.8199], ["F", "4i", 0.3757, 0, 0.559]], "relaxed_in": "r²SCAN", "starting_structure": "a calculated one from the Alexandria database"}, "ground_state": {"method": "r²SCAN", "program": "our DFT code", "energy_above_hull_meV_per_atom": 9, "magnetic_order": "none"}, "notes_on_the_results": {"notes": ["Within 1.5 eV of the Fermi level the density of states, per eV and atom and averaged over about 0.1 eV, is highest (0.72) at −1.40 eV. Unaveraged, it is under 0.002, as in a gap or a very light band, from about +0.74 to +1.04 eV."]}, "run_times": {"this_property": ["Our DFT code, r²SCAN single point with density of states (9 atoms, 8×8×8 k-mesh, 15×15×15 k-mesh for the density of states): 52 s on 16 vCPUs (AMD EPYC)."]}}